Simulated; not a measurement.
{"series": "the passivants of one O vacancy (at O227, a vacancy of O) in a stack of amorphous HfO₂ on amorphous InGa₃Zn₂O₈, by the passivant", "what_changes": "the passivant", "about": "These values are gathered from the members' own records, and the series may have further members that aren't given here. A pair of members is compared in the methods that have both. The methods disagree on it if two put it in opposite orders, each by more than any stated margin, and it's otherwise too close to tell if one is within that margin. Signs are counted likewise. A percentage is null where the mean size is within the margin. Agreement between methods doesn't show that they're right.", "quantities": [{"quantity": "the binding energy against the free atoms or radicals, in eV, with the Fermi level at mid-gap in amorphous InGa₃Zn₂O₈"}, {"quantity": "the energy that passivation takes up, in eV, with atoms exchanged with their elements and the Fermi level at mid-gap in amorphous InGa₃Zn₂O₈"}, {"quantity": "the level +2/+1 with the passivant, in eV over the valence edge of amorphous InGa₃Zn₂O₈", "methods_and_checks": ["Plane-wave PAW DFT, with waves that fade out about a cutoff of 510 eV and end at 561, the one k-point (¼, ¼, ¼) and 0.01 eV of Gaussian smearing. The meta-GGA r²SCAN and the screened hybrid HSE06 each relaxed all the atoms, at a fixed lattice. The learned potential PET-MAD proposed the forms. Each defect is in its lowest held charge, and a group such as OH is whole unless a note says otherwise. A layer's band edges are calculated apart, in the same functional on a k-mesh, and lined up by the potential at its inner atoms. They are the bulk material's, and lack a thin layer's confinement, though a monolayer's are those of the lone sheet. A crystal's have r²SCAN's shift from spin–orbit coupling, which nothing else has, and a glass's lie in the tails of its bands. Against 10 measured activation energies of H₂'s reaction with dangling bonds and of the H's loss, with zero-point terms, HSE06 was 0.35 eV off on average (16% of their size). That missed our marks, but beat predicting no change between like cases. The others' mean misses were: HISS 0.36 eV (17%), r²SCAN 0.39 eV (18%). At the Si and Ge of a channel, its barriers counted from H₂ in the gas were on average 0.33 eV too low (21%), and its energies to free an H atom 0.48 eV too high (18%). Some of the measured barriers count from H₂ dissolved in the oxide, which could move that first error by 0.1 eV (6%) either way. Those are all in Si, SiGe, SiC or SiO₂, and no other material's, passivant's or step's energy was checked. r²SCAN's anharmonic X–H stretches were on average 2.6% from 12 measured ones, some of them on free surfaces. That failed our check, as it did no better between like cases than predicting no change. Against 10 measured levels of dangling bonds at Si and SiC under SiO₂, HSE06 was 0.58 eV off on average (28% of the gap). That failed our check, as it did no better between like cases than predicting no change. On Si its +1/0 levels were on average 0.31 eV too low (28%), and its 0/−1 levels 0.13 eV too high (12%). On SiC those of a C adatom over a second-layer C, which may not be the measured centre, were 2.01 eV too high (62%). Against 46 measured levels of main-group defects in bulk crystals, placed in the middle of such stacks' channels, HSE06 gave a value for 43, and was 0.13 eV off on average (7% of the gap). That missed our marks, but beat predicting no change between like cases. Against 24 measured levels of transition metals placed likewise, HSE06 was 0.18 eV off on average (13% of the gap). That passed our check. Against 9 measured levels in insulators, which are less surely assigned, HSE06 gave a value for 7, and was 0.54 eV off on average (8% of the insulator's calculated gap), mostly too low. That missed our marks, but beat predicting no change between like cases. Against 36 measured valence offsets at insulators, HSE06 was 0.73 eV off on average (36% of their size), mostly too low. That missed our marks, but beat predicting no change between like cases. HSE06's isotropic hyperfine couplings were a median of 22% from 9 measured ones. That missed our marks, but beat predicting no change between like cases."], "members": [{"member": "2 H", "note": "In HSE06 these two charges are never the lowest together. In HSE06's charge +4 the passivant has left the vacancy's neighbours, and bonds only to O196 and O76. That charge's energies and levels are those of the open vacancy with the passivant beside it. Bare: In HSE06's charge +2 the stack has rebonded well beyond the defect, and an atom over 5 Å away has moved by over 1 Å. Its energy and levels include that rearrangement. With the passivant: In HSE06 these atoms have left their sites in the clean stack, by up to 1.8 Å: in charge +4 and +2, Ga12 and Zn42. The energies and levels of such a charge include that rearrangement. With the passivant: In HSE06's charge +2 the stack has rebonded well beyond the defect, and an atom over 5 Å away has moved by over 1 Å. Its energy and levels include that rearrangement."}, {"member": "N", "note": "In HSE06 these two charges are never the lowest together. Bare: In HSE06's charge +2 the stack has rebonded well beyond the defect, and an atom over 5 Å away has moved by over 1 Å. Its energy and levels include that rearrangement. With the passivant: In HSE06 these atoms have left their sites in the clean stack, by up to 2.4 Å: in charge +5, +4 and +3, N261 and Zn42; in charge +2, Zn42; in charge +1, 0 and −1, Zn51. The energies and levels of such a charge include that rearrangement. With the passivant: In HSE06's charge +5, +4, +3 and +2 the stack has rebonded well beyond the defect, and an atom over 5 Å away has moved by over 1 Å. Its energy and levels include that rearrangement. "}]}, {"quantity": "the level +1/0 with the passivant, in eV over the valence edge of amorphous InGa₃Zn₂O₈", "methods_and_checks": ["Plane-wave PAW DFT, with waves that fade out about a cutoff of 510 eV and end at 561, the one k-point (¼, ¼, ¼) and 0.01 eV of Gaussian smearing. The meta-GGA r²SCAN and the screened hybrid HSE06 each relaxed all the atoms, at a fixed lattice. The learned potential PET-MAD proposed the forms. Each defect is in its lowest held charge, and a group such as OH is whole unless a note says otherwise. A layer's band edges are calculated apart, in the same functional on a k-mesh, and lined up by the potential at its inner atoms. They are the bulk material's, and lack a thin layer's confinement, though a monolayer's are those of the lone sheet. A crystal's have r²SCAN's shift from spin–orbit coupling, which nothing else has, and a glass's lie in the tails of its bands. Against 10 measured activation energies of H₂'s reaction with dangling bonds and of the H's loss, with zero-point terms, HSE06 was 0.35 eV off on average (16% of their size). That missed our marks, but beat predicting no change between like cases. The others' mean misses were: HISS 0.36 eV (17%), r²SCAN 0.39 eV (18%). At the Si and Ge of a channel, its barriers counted from H₂ in the gas were on average 0.33 eV too low (21%), and its energies to free an H atom 0.48 eV too high (18%). Some of the measured barriers count from H₂ dissolved in the oxide, which could move that first error by 0.1 eV (6%) either way. Those are all in Si, SiGe, SiC or SiO₂, and no other material's, passivant's or step's energy was checked. r²SCAN's anharmonic X–H stretches were on average 2.6% from 12 measured ones, some of them on free surfaces. That failed our check, as it did no better between like cases than predicting no change. Against 10 measured levels of dangling bonds at Si and SiC under SiO₂, HSE06 was 0.58 eV off on average (28% of the gap). That failed our check, as it did no better between like cases than predicting no change. On Si its +1/0 levels were on average 0.31 eV too low (28%), and its 0/−1 levels 0.13 eV too high (12%). On SiC those of a C adatom over a second-layer C, which may not be the measured centre, were 2.01 eV too high (62%). Against 46 measured levels of main-group defects in bulk crystals, placed in the middle of such stacks' channels, HSE06 gave a value for 43, and was 0.13 eV off on average (7% of the gap). That missed our marks, but beat predicting no change between like cases. Against 24 measured levels of transition metals placed likewise, HSE06 was 0.18 eV off on average (13% of the gap). That passed our check. Against 9 measured levels in insulators, which are less surely assigned, HSE06 gave a value for 7, and was 0.54 eV off on average (8% of the insulator's calculated gap), mostly too low. That missed our marks, but beat predicting no change between like cases. Against 36 measured valence offsets at insulators, HSE06 was 0.73 eV off on average (36% of their size), mostly too low. That missed our marks, but beat predicting no change between like cases. HSE06's isotropic hyperfine couplings were a median of 22% from 9 measured ones. That missed our marks, but beat predicting no change between like cases."], "members": [{"member": "2 H", "note": "In HSE06 these two charges are never the lowest together. In HSE06's charge +4 the passivant has left the vacancy's neighbours, and bonds only to O196 and O76. That charge's energies and levels are those of the open vacancy with the passivant beside it. Bare: In HSE06's charge +2 the stack has rebonded well beyond the defect, and an atom over 5 Å away has moved by over 1 Å. Its energy and levels include that rearrangement. With the passivant: In HSE06 these atoms have left their sites in the clean stack, by up to 1.8 Å: in charge +4 and +2, Ga12 and Zn42. The energies and levels of such a charge include that rearrangement. With the passivant: In HSE06's charge +2 the stack has rebonded well beyond the defect, and an atom over 5 Å away has moved by over 1 Å. Its energy and levels include that rearrangement.", "HSE06": 3.05, "HISS": 3.56, "TASK": 2.2, "r²SCAN": 2.11}, {"member": "N", "note": "Bare: In HSE06's charge +2 the stack has rebonded well beyond the defect, and an atom over 5 Å away has moved by over 1 Å. Its energy and levels include that rearrangement. With the passivant: In HSE06 these atoms have left their sites in the clean stack, by up to 2.4 Å: in charge +5, +4 and +3, N261 and Zn42; in charge +2, Zn42; in charge +1, 0 and −1, Zn51. The energies and levels of such a charge include that rearrangement. With the passivant: In HSE06's charge +5, +4, +3 and +2 the stack has rebonded well beyond the defect, and an atom over 5 Å away has moved by over 1 Å. Its energy and levels include that rearrangement. ", "HSE06": 2.31, "TASK": 1.17, "r²SCAN": 1.21}]}]}